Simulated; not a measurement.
{"series": "The residual resistivity of TiSi (FeB type) with defects, about 12 for each 100 of all the crystal's sites", "what_changes": "the defect", "about": "These values are gathered from the members' own records, and the series may have further members that aren't given here. A pair of members is compared in the methods that have both. The methods disagree on it if two put it in opposite orders, each by more than any stated margin, and it's otherwise too close to tell if one is within that margin. Signs are counted likewise. A percentage is null where the mean size is within the margin. Agreement between methods doesn't show that they're right.", "quantities": [{"quantity": "the residual resistivity, in µΩ·cm", "methods_and_checks": [{"for": ["O between the sites"], "about": "The Kubo–Greenwood formula on plane-wave DFT in VASP, with our own extrapolation from an added scattering rate η to none, in three random supercells of about 200 sites, with their atoms at rest after relaxations by a learned potential and then PBEsol. That potential alone chose the place between the sites. The cells' scatter leaves a value unsure by several per cent or more, in all the methods alike, so close members' order is unsure. We didn't calculate whether a crystal would hold so much disorder. We compared about 680 of our results with about 3 defects for each 100 sites, in PBEsol, with the dilute limit by another method and program, which they needn't match exactly. In hosts with ample carriers, about 530 defects with no spin gave a median of 0.99 times that limit, with four fifths between 0.78 and 1.22 times, and all between 0.3 and 2.5. Another 70 weak scatterers, whose limit is under 5 µΩ·cm, gave 0.8 to 2.3 times, and 34 that were run with spin 0.2 to 1.9. In semimetals and other hosts with few carriers, 46 gave 0.1 to 3.3 times. That leaves out the cases that we call unresolved and ten whose guests lay in another place, and no larger amount was compared. The functionals share these errors, so their spread is no bound on them. This method narrowly passed its lab check on crystals. r²SCAN (or PBEsol, for three with moments) was off by a factor of 1.32 on average, where our limit for passing is 1.35, against the measured residual resistivities of 21 crystals with 2 to 26% of vacancies or solutes. It gave 0.6 to 1.3 times the measured value, but 3.5 times for one nitride whose perfect crystal is unstable. It put in the right order all ten pairs that differ only in amount, and whose measured values differ by over 20%. None had interstitials or exchanged atoms, and none was of NiAl, TiN, Ru, Mo, Rh or Ir."}, {"for": ["Si on sites of Ti", "Ti on sites of Si", "vacancies on sites of Si", "vacancies on sites of Ti"], "about": "The Kubo–Greenwood formula on plane-wave DFT in VASP, with our own extrapolation from an added scattering rate η to none, in three random supercells of about 200 sites, with their atoms at rest after relaxations by a learned potential and then PBEsol. The cells' scatter leaves a value unsure by several per cent or more, in all the methods alike, so close members' order is unsure. We didn't calculate whether a crystal would hold so much disorder. We compared about 680 of our results with about 3 defects for each 100 sites, in PBEsol, with the dilute limit by another method and program, which they needn't match exactly. In hosts with ample carriers, about 530 defects with no spin gave a median of 0.99 times that limit, with four fifths between 0.78 and 1.22 times, and all between 0.3 and 2.5. Another 70 weak scatterers, whose limit is under 5 µΩ·cm, gave 0.8 to 2.3 times, and 34 that were run with spin 0.2 to 1.9. In semimetals and other hosts with few carriers, 46 gave 0.1 to 3.3 times. That leaves out the cases that we call unresolved and ten whose guests lay in another place, and no larger amount was compared. The functionals share these errors, so their spread is no bound on them. This method narrowly passed its lab check on crystals. r²SCAN (or PBEsol, for three with moments) was off by a factor of 1.32 on average, where our limit for passing is 1.35, against the measured residual resistivities of 21 crystals with 2 to 26% of vacancies or solutes. It gave 0.6 to 1.3 times the measured value, but 3.5 times for one nitride whose perfect crystal is unstable. It put in the right order all ten pairs that differ only in amount, and whose measured values differ by over 20%. None had interstitials or exchanged atoms, and none was of NiAl, TiN, Ru, Mo, Rh or Ir."}], "members": [{"member": "O between the sites", "note": "The perfect crystal should give zero, but gives 36 µΩ·cm in r²SCAN, 36 µΩ·cm in PBEsol and 36 µΩ·cm in LDA, as the fit can take low transitions between a crystal's own bands for scattering. This value may be too high by about as much. The perfect crystal has few or slow carriers, which so few k-points sample poorly, so with few or weak defects the value may be off severalfold. A cell changed its shape by 5%, which a film's surroundings might not allow.", "r²SCAN": 209.0, "PBEsol": 209.0, "LDA": 210.0}, {"member": "Si on sites of Ti", "note": "The perfect crystal should give zero, but gives 36 µΩ·cm in r²SCAN, 36 µΩ·cm in PBEsol and 36 µΩ·cm in LDA, as the fit can take low transitions between a crystal's own bands for scattering. But these cells' spectrum in PBEsol is flat on average up to 0.3 eV, and each method's value is within 10% of what its lowest 0.05 eV gives with no fit, so the fit probably doesn't err so here. The perfect crystal has few or slow carriers, which so few k-points sample poorly, so with few or weak defects the value may be off severalfold. In the relaxation up to 19% of a cell's atoms on sites moved by over 0.6 Å, so the lattice has partly rebuilt itself, and the name says only how it began.", "r²SCAN": 170.0, "PBEsol": 168.0, "LDA": 169.0}, {"member": "Ti on sites of Si", "note": "Its moments began parallel, and its electrons' spins never flip. Unaligned moments or spin–orbit coupling could raise the value. r²SCAN tends to overestimate metals' moments. The perfect crystal should give zero, but gives 36 µΩ·cm in PBEsol, 36 µΩ·cm in r²SCAN and 36 µΩ·cm in LDA, as the fit can take low transitions between a crystal's own bands for scattering. But these cells' spectrum in PBEsol is flat on average up to 0.3 eV, and each method's value is within 10% of what its lowest 0.05 eV gives with no fit, so the fit probably doesn't err so here. The perfect crystal has few or slow carriers, which so few k-points sample poorly, so with few or weak defects the value may be off severalfold. In the relaxation up to 12% of a cell's atoms on sites moved by over 0.6 Å, so the lattice has partly rebuilt itself, and the name says only how it began. A cell changed its shape by 9%, which a film's surroundings might not allow.", "PBEsol": 180.0, "r²SCAN": 193.0, "LDA": 178.0}, {"member": "vacancies on sites of Si", "note": "Its moments began parallel, and its electrons' spins never flip. Unaligned moments or spin–orbit coupling could raise the value. r²SCAN tends to overestimate metals' moments. The perfect crystal should give zero, but gives 36 µΩ·cm in PBEsol, 36 µΩ·cm in r²SCAN and 36 µΩ·cm in LDA, as the fit can take low transitions between a crystal's own bands for scattering. But these cells' spectrum in PBEsol is flat on average up to 0.3 eV, and each method's value is within 10% of what its lowest 0.05 eV gives with no fit, so the fit probably doesn't err so here. The perfect crystal has few or slow carriers, which so few k-points sample poorly, so with few or weak defects the value may be off severalfold. In the relaxation up to 11% of a cell's atoms on sites moved by over 0.6 Å, so the lattice has partly rebuilt itself, and the name says only how it began. A cell changed its shape by 6%, which a film's surroundings might not allow. A relaxation stopped early, with forces of up to 0.12 eV/Å and pressures of up to 0.2 GPa.", "PBEsol": 179.0, "r²SCAN": 194.0, "LDA": 178.0}, {"member": "vacancies on sites of Ti", "note": "The perfect crystal should give zero, but gives 36 µΩ·cm in r²SCAN, 36 µΩ·cm in PBEsol and 36 µΩ·cm in LDA, as the fit can take low transitions between a crystal's own bands for scattering. But these cells' spectrum in PBEsol is flat on average up to 0.3 eV, and each method's value is within 10% of what its lowest 0.05 eV gives with no fit, so the fit probably doesn't err so here. The perfect crystal has few or slow carriers, which so few k-points sample poorly, so with few or weak defects the value may be off severalfold.", "r²SCAN": 206.0, "PBEsol": 201.0, "LDA": 202.0}], "agreement": {"margin": 2.0, "all methods": {"on_each_member's_sign": {"agree": 5, "disagree": 0}, "on_each_pair's_order": {"agree": 9, "disagree": 0, "too_close_to_tell": 1}}, "PBEsol against r²SCAN": {"on_each_member's_sign": {"agree": 5, "disagree": 0}, "on_each_pair's_order": {"agree": 9, "disagree": 0, "too_close_to_tell": 1}, "mean_difference": -7.0, "mean_absolute_difference_as_percent_of_the_mean_size": 3.6, "mean_absolute_difference_in_changes_between_members_as_percent_of_their_mean_size": 45.1}, "LDA against r²SCAN": {"on_each_member's_sign": {"agree": 5, "disagree": 0}, "on_each_pair's_order": {"agree": 9, "disagree": 0, "too_close_to_tell": 1}, "mean_difference": -7.0, "mean_absolute_difference_as_percent_of_the_mean_size": 3.8, "mean_absolute_difference_in_changes_between_members_as_percent_of_their_mean_size": 52.7}}}]}